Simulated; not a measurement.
{"formula": "SrCe2Se2F4", "space_group": "I4/mmm", "property": "electric field gradients and quadrupole couplings", "method": {"name": "r²SCAN", "program": "dft", "known_error": "In our tests on 74 crystals, none a known magnet or with a U, 83 quadrupole couplings lay typically 10% from the measured ones, but small ones can be far off, and in four salts with nearly degenerate d orbitals Fe's Mössbauer splittings were mostly 1.6 to 3 times too large."}, "notes": ["The gradients are for atoms at rest. Vzz is the tensor's principal value of largest size. A coupling is the size of eQVzz/h, for the isotope's tabulated quadrupole moment Q (Stone, IAEA, INDC(NDS)-0833, 2021).", "Spin–orbit coupling is left out, which can move the gradients at and beside Ce. In our tests it moved some heavy elements' by next to nothing, and Bi's in Bi₂Se₃ by over half.", "The gradients are those of the magnetic state, whose order, uneven filling of the orbitals or slight distortion can give a site a gradient or an asymmetry that the structure's symmetry forbids. Where it makes a site's atoms differ, the largest is given. An NQR line leaves out the hyperfine field of that order, which would split it.", "The remaining notes are on the crystal's structure and ground state.", "r²SCAN leaves the 4f electron of trivalent Ce at the Fermi level, which can make an insulator a metal. A partly filled 4f shell has several states in r²SCAN, and a calculation can end in one that is up to 0.1 eV per atom above the lowest.", "Beside the open 4f shell of trivalent Ce, Eu or Yb, the gap in r²SCAN usually opens at the 4f levels, and was 4 to 8 times too narrow in our tests on five oxides.", "r²SCAN can choose the wrong magnetic order, or give one to a crystal that really has none."], "caution": "The crystal's structure or ground state is in some doubt; see the notes after the results.", "structure": {"cell": {"a": 4.091, "c": 20.175}, "sites": [["Sr", "2a", 0, 0, 0], ["Ce", "4e", 0, 0, 0.3501], ["Se", "4e", 0, 0, 0.1969], ["F", "8g", 0, 0.5, 0.0706]], "relaxed_in": "r²SCAN", "starting_structure": "a calculated one, made by putting other elements into a structure from the Materials Project or the Crystallography Open Database and relaxing it with the learned potential PET-OMat"}, "values": {"sites": {"Sr": {"Vzz_1e21_V_per_m2": -0.89, "asymmetry": 0.2, "Vzz_axis": "along c", "isotope": "87Sr", "quadrupole_coupling_size_MHz": 6.57, "highest_NQR_line_MHz": 1.09}, "Ce": {"Vzz_1e21_V_per_m2": null}, "Se": {"Vzz_1e21_V_per_m2": -4.47, "asymmetry": 0.08}, "F": {"Vzz_1e21_V_per_m2": -2.24, "asymmetry": 0.68}}}, "ground_state": {"method": "r²SCAN", "program": "dft", "energy_above_hull_meV_per_atom": 12, "magnetic_order": "antiferromagnetic", "kind_of_order_is_decided_in_this_method": false}, "notes_on_the_results": {"notes": ["In 10²¹ V/m², Vzz comes out as +5.25 (asymmetry 0.08) at Ce. That isn't given as a value, since the f shell may be partly filled, and this calculation can't be relied on for which of its orbitals are filled.", "The remaining notes are on the crystal's structure and ground state.", "The magnetic order is undecided, since the lowest states are too close to rank with confidence.", "The gap depends on the order: in r²SCAN and on the same k-points, another state, with a net moment of 2.0 μB per formula unit, has a gap that is 0.10 eV narrower."]}, "run_times": {"this_property": ["r²SCAN single point with electric field gradients (18 atoms, 128 k-points, spin-polarised): 4.7 min on 16 vCPUs (Intel Xeon)."]}}